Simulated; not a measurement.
{"formula": "Na4CoPd3O8", "space_group": "C2/m", "property": "relaxed structure and formation energy", "method": {"name": "r²SCAN+U (U = 2.3 eV on Co)", "program": "dft", "known_error": "On oxides and halides with a U in our tests, it missed measured formation enthalpies by 0.03 eV per atom and volumes by 1% on average. Its competing phases and elements may have used any of our builds. Put on one zero, their energies agreed within 0.13 meV per atom in nine of ten, but about one magnetic run in fifty ended in another state."}, "notes": ["A learned potential took the relaxation's first steps, and DFT finished it. No distortion of lower symmetry was looked for, except any that an order of spins or orbitals brings, so the crystal may be unstable against one.", "The hull is built from a list of measured and predicted phases of these elements, in the same method. Most of those were relaxed by a learned potential and then loosely by DFT, which in a few left the potential's cell as it was.", "The energies of the metals with a U, and of O₂, F₂ and Cl₂, each have a shift that is fitted to measured formation enthalpies.", "A label such as Na1 counts that element's sites, in the structure's order.", "The formation energy is relative to bcc Na, Co's fitted energy, fcc Pd (ferromagnetic in r²SCAN, unlike the real metal; the moments lower that metal by about 10 meV per Pd atom) and O₂'s fitted energy.", "Our list of phases has no other structure of this formula, so none was compared.", "In our tests on oxides, the gap in r²SCAN with a U missed measured ones by 0.5 eV on average, and was about as often too wide as too narrow.", "r²SCAN+U can choose the wrong magnetic order, or give one to a crystal that really has none."], "caution": "Some of these results are doubtful; see the notes after them.", "values": {"formation_energy_eV_per_atom": -1.182, "energy_above_hull_meV_per_atom": 88, "band_gap_eV": 0.5, "density_g_per_cm3": 5.42, "volume_Å3_per_atom": 11.45, "magnetic_order": "ferromagnetic", "kind_of_order_is_decided_in_this_method": false, "net_moment_μB_per_formula_unit": 1.0, "dimensions_of_bonding": 3, "is_polar": false, "nearest_neighbours_Å": {"Co–O": 1.9, "Pd–O": 2.01, "Na–O": 2.26}, "neighbours": {"Na1": "4 O at 2.26 Å [NaO₄ square, angles 77 to 103°]", "Na2": "4 O at 2.36 Å [NaO₄ square, angles 82 to 98°]", "Na3": "6 O (2 at 2.26, 2 at 2.37 and 2 at 2.43 Å)", "Co": "6 O (4 at 1.90 and 2 at 1.97 Å) [CoO₆ octahedron, angles 85 to 95°]", "Pd1": "6 O (4 at 2.01 and 2 at 2.04 Å) [PdO₆ octahedron, angles 79 to 101°]", "Pd2": "4 O at 2.02 Å [PdO₄ square, angles 86 to 94°]", "O1": "1 Co at 1.97 Å, 2 Pd at 2.02 Å and 2 Na at 2.43 Å", "O2": "3 Pd (2 at 2.02 and 1 at 2.04 Å) and 2 Na at 2.37 Å", "O3": "1 Co at 1.90 Å, 1 Pd at 2.01 Å (Co–O–Pd 98°) and 3 Na (2 at 2.26 and 1 at 2.36 Å)"}, "shortest_distances_of_other_pairs_Å": {"Na–Na": 2.95, "Co–Pd": 2.95, "Pd–Pd": 2.95, "Na–Co": 2.98, "Na–Pd": 2.98}, "lowest_mixture_of_other_formulas": [{"formula": "Na2PdO3", "space_group": "Fddd", "share_of_atoms": 0.45, "formation_energy_eV_per_atom": -1.326, "structure_is_by_analogy": true}, {"formula": "NaPd3O4", "space_group": "Pm-3n", "share_of_atoms": 0.3, "formation_energy_eV_per_atom": -0.965, "structure_is_from": "the Materials Project"}, {"formula": "NaCoO2", "space_group": "R-3m", "share_of_atoms": 0.25, "formation_energy_eV_per_atom": -1.532, "structure_is_from": "the Materials Project"}], "energy_above_that_mixture_meV_per_atom": 88}, "structure": {"cell": {"a": 11.6, "b": 5.905, "c": 5.955, "beta": 116.06}, "sites": [["Na", "2a", 0, 0, 0], ["Na", "2b", 0, 0.5, 0], ["Na", "4f", 0.25, 0.25, 0.5], ["Co", "2c", 0, 0, 0.5], ["Pd", "2d", 0, 0.5, 0.5], ["Pd", "4e", 0.25, 0.25, 0], ["O", "4i", 0.1824, 0, 0.7431], ["O", "4i", 0.3098, 0, 0.2569], ["O", "8j", 0.0331, 0.2375, 0.3212]], "relaxed_in": "r²SCAN+U (U = 2.3 eV on Co)", "before_relaxation": {"source": "a calculated one from the Alexandria database", "space_group": "C2/m", "cell": {"a": 11.671, "b": 6.013, "c": 6.157, "beta": 119.21}, "sites": [["Na", "2a", 0, 0, 0], ["Na", "2b", 0, 0.5, 0], ["Na", "4f", 0.25, 0.25, 0.5], ["Co", "2c", 0, 0, 0.5], ["Pd", "2d", 0, 0.5, 0.5], ["Pd", "4e", 0.25, 0.25, 0], ["O", "4i", 0.1927, 0, 0.7382], ["O", "4i", 0.2993, 0, 0.255], ["O", "8j", 0.023, 0.2393, 0.3128]]}}, "notes_on_the_results": {"notes": ["Through its 4 O, Na1 shares edges with 2 Na and 2 Co, and corners with 4 Na (Na–O–Na 99°) and 4 Pd. Through its 4 O, Na2 shares edges with 2 Na and 2 Pd, and corners with 4 Na (Na–O–Na 96°) and 4 Co. Through its 6 O, Na3 shares edges with 2 Na, 2 Co and 4 Pd, and corners with 4 Na (Na–O–Na 96 to 99°) and 4 Pd. Through its 6 O, Co shares edges with 6 Na and 2 Pd, and corners with 4 Na and 4 Pd. Through its 6 O, Pd1 shares edges with 6 Na and 2 Co, and corners with 4 Na and 4 Pd (Pd–O–Pd 116°). Through its 4 O, Pd2 shares edges with 2 Na and 2 Pd, and corners with 4 Na, 2 Co and 2 Pd (Pd–O–Pd 116°).", "The magnetic order is undecided, since the lowest states are too close to rank with confidence.", "The gap depends on the order: in r²SCAN+U and on the same k-points, another state, with opposed spins and no net moment, has a gap that is 0.18 eV wider.", "Occupations of the d shells' natural orbitals, out of 1 for each spin, with U = 2.3 eV on Co: Co, majority 1.00 × 2, 0.99, 0.65, 0.54 and minority 0.99 × 2, 0.37 × 2, 0.18.", "The electrons with a U may settle in several states, and this is the lowest that a search found in this cell.", "Whether the band gap is direct is left open, since the calculated cell is nearly 2 copies of a smaller one, whose bands it folds together."]}, "run_times": {"relaxation_and_ground_state": ["The learned potential PET-OMat, first guess at the structure, which DFT may not use (16 atoms): 14 s on 4 vCPUs (AMD EPYC).", "r²SCAN+U single point, 6 runs (16 atoms): from 12 s (30 k-points, spin-polarised, light settings) to 34 s (48 k-points, spin-polarised) on 4 vCPUs (Intel Xeon), summing to 2.1 min.", "r²SCAN+U single point, 20 runs (spin-polarised): from 9 s (16 atoms, 120 k-points, light settings) to 69 s (32 atoms, 72 k-points, light settings) on 16 vCPUs (Intel Xeon), summing to 8.3 min.", "r²SCAN+U search for the lowest filling of the orbitals, 3 runs (16 atoms, 16 k-points, spin-polarised, light settings): 21 s to 2.2 min each on 4 vCPUs (Intel Xeon), summing to 4.1 min.", "r²SCAN+U relaxation, 3 runs (16 atoms, spin-polarised): from 34 s (120 k-points, 6 steps) to 1.8 min (180 k-points, 12 steps) on 16 vCPUs (Intel Xeon), summing to 3.2 min.", "r²SCAN+U single point with band energies, 2 runs (16 atoms, 240 k-points, spin-polarised): 19 s (bands at 21 k-points) and 83 s (bands at 220 k-points) on 16 vCPUs (Intel Xeon).", "Together these used 4.0 vCPU-hours."]}}